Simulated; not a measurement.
{"formula": "UO2F2", "space_group": "R-3m", "property": "Seebeck coefficient against doping and temperature", "of": {"carriers": "holes"}, "method": {"name": "Boltzmann equation at a constant relaxation time, on r²SCAN's bands with spin–orbit coupling and without rVV10", "program": "The DFT code and BoltzTraP2 26.3.1", "known_error": "In our only tests with gaps over 1 eV in r²SCAN, on three oxides and TiCoSb, whose gaps reach 2.2 eV, it fell short of all 14 measured coefficients, typically by a third."}, "notes": ["BoltzTraP2 interpolated the bands from 72 k-points that symmetry leaves distinct, and misses further points near the edges by about 1 meV.", "Each mass is that of one parabolic band with as many holes and the same conductivity or Seebeck coefficient.", "The values without an axis are for grains of all orientations side by side.", "While one sign of carrier conducts, the coefficient depends on how the relaxation time changes with energy, and not on its length. The second set of values has scattering in proportion to the density of states, which in doped crystals missed measurements by more, nearly always falling short, and sometimes had the wrong sign.", "Doping only moves the Fermi level in the static crystal's bands, which is crude at 10²¹ per cm³. Phonon drag and polarons are left out, and whether the crystal can be so doped or so heated isn't calculated.", "The remaining notes are on the crystal's structure and ground state.", "Where empty 5f levels set the gap, that in r²SCAN+rVV10 can be far narrower than a hybrid functional's, and we haven't tested it against measurement.", "With spin–orbit coupling a gap in r²SCAN+rVV10 is usually too narrow, so it needn't be nearer the real one than the gap without."], "caution": "Some of these results are doubtful; see the notes after them.", "structure": {"cell": {"a": 4.208, "c": 14.994}, "sites": [["U", "3a", 0, 0, 0], ["O", "6c", 0, 0, 0.1166], ["F", "6c", 0, 0, 0.3361]], "relaxed_in": "r²SCAN+rVV10", "starting_structure": "a calculated one from the Materials Project"}, "values": {"net_doping_per_cm3": [1e+18, 1e+19, 1e+20, 1e+21], "seebeck_coefficient_microvolt_per_K": {"300 K": [661, 463, 269, 104], "600 K": [752, 554, 357, 171], "900 K": [797, 599, 401, 207]}, "seebeck_coefficient_with_scattering_by_density_of_states_microvolt_per_K": {"300 K": [604, 407, 216, 64], "600 K": [694, 496, 300, 119], "900 K": [743, 545, 347, 156]}, "seebeck_coefficient_by_axis_microvolt_per_K": {"a": {"300 K": [661, 464, 270, 107], "600 K": [757, 559, 362, 177], "900 K": [804, 605, 408, 214]}, "c": {"300 K": [660, 462, 267, 101], "600 K": [745, 546, 349, 161], "900 K": [787, 588, 390, 196]}}, "conductivity_over_relaxation_time_1e18_per_ohm_m_s": {"300 K": [0.0073, 0.073, 0.73, 6.7], "600 K": [0.0065, 0.065, 0.65, 6.1], "900 K": [0.0056, 0.056, 0.56, 5.3]}, "conductivity_over_relaxation_time_by_axis_1e18_per_ohm_m_s": {"a": {"300 K": [0.0065, 0.065, 0.64, 6.0], "600 K": [0.0059, 0.059, 0.59, 5.6], "900 K": [0.0052, 0.052, 0.52, 4.9]}, "c": {"300 K": [0.009, 0.09, 0.89, 8.2], "600 K": [0.0078, 0.078, 0.77, 7.1], "900 K": [0.0064, 0.064, 0.64, 5.9]}}, "fermi_level_below_the_valence_band_top_eV": {"300 K": [-0.13, -0.07, -0.01, 0.09], "600 K": [-0.33, -0.21, -0.09, 0.06], "900 K": [-0.54, -0.36, -0.18, 0.01]}, "conductivity_mass_in_electron_masses": {"300 K": [3.8, 3.8, 3.9, 4.2], "600 K": [4.3, 4.3, 4.3, 4.6], "900 K": [5.0, 5.0, 5.1, 5.4]}, "seebeck_mass_in_electron_masses": {"300 K": [3.7, 3.7, 3.7, 3.8], "600 K": [3.7, 3.7, 3.7, 3.7], "900 K": [3.5, 3.5, 3.5, 3.4]}, "highest_power_factor_over_relaxation_time_1e10_W_per_m_K2_s": {"300 K": 7.6, "600 K": 18, "900 K": 23}, "doping_at_that_power_factor_per_cm3": {"300 K": 6e+20, "600 K": 1e+21, "900 K": 1e+21}, "seebeck_coefficient_at_that_power_factor_microvolt_per_K": {"300 K": 136, "600 K": 171, "900 K": 207}, "gap_of_these_bands_eV": 2.17}, "ground_state": {"method": "r²SCAN+rVV10", "program": "dft", "energy_above_hull_meV_per_atom": 0, "magnetic_order": "none"}, "notes_on_the_results": {"notes": ["The bands have a gap of 2.17 eV, against a gap of 2.72 eV without spin–orbit coupling. r²SCAN puts empty f bands too low and filled ones too high, so these results would be unreliable if the narrow f bands of U lay near a band edge, which this calculation doesn't tell.", "Within 0.3 eV of their top, the valence bands have maxima at Γ (one valley).", "The highest power factor is sought among the dopings of 10¹⁷ to 10²¹ per cm³ that give the coefficient the carriers' own sign, and leave the Fermi level within 0.5 eV of the gap. At 600 and 900 K it is still rising at one of those limits.", "The remaining notes are on the crystal's structure and ground state.", "Learned potentials relaxed some other structures of this formula and put them higher, and DFT didn't calculate them, so one may still be lower."]}, "run_times": {"this_property": ["r²SCAN single point, 2 runs (5 atoms): 4 s (196 k-points) and 7 s (675 k-points) on 4 vCPUs (AMD EPYC).", "r²SCAN single point with band energies, 2 runs (5 atoms, 196 k-points): 4 s (bands at 11 k-points) and 7 s (bands at 91 k-points) on 4 vCPUs (AMD EPYC).", "r²SCAN+SOC single point with band energies (5 atoms, 196 k-points, bands at 72 k-points): 7 s on 16 vCPUs (Intel Xeon).", "r²SCAN+SOC single point with band energies (5 atoms, 196 k-points, bands at 32 k-points): 15 s on 4 vCPUs (Intel Xeon).", "BoltzTraP2, band interpolation and Boltzmann transport (5 atoms, 6 bands, 72 irreducible k-points): 8 s on 4 vCPUs (AMD EPYC).", "BoltzTraP2, band interpolation and search for valleys (5 atoms, 6 bands, 72 irreducible k-points): 3 s on 4 vCPUs (AMD EPYC).", "Together these used 5.1 vCPU-minutes."]}}